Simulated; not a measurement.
{"formula": "Zr3Ti4As4", "space_group": "Immm", "property": "relaxed structure and formation energy", "method": {"name": "r²SCAN", "program": "dft", "known_error": "On compounds other than oxides and halides in our tests, it missed measured formation enthalpies by 0.06 eV per atom and volumes by 1.6% on average. Its competing phases and elements may have used any of our builds. Put on one zero, their energies agreed within 0.13 meV per atom in nine of ten, but about one magnetic run in fifty ended in another state."}, "notes": ["A learned potential took the relaxation's first steps, and DFT finished it. No distortion of lower symmetry was looked for, except any that an order of spins or orbitals brings, so the crystal may be unstable against one.", "The hull is built from a list of measured and predicted phases of these elements, in the same method. Most of those were relaxed by a learned potential and then loosely by DFT, which in a few left the potential's cell as it was.", "In our tests the cohesive energies of 22 transition metals missed by 0.4 eV per atom on average, and a compound carries its elements' errors in proportion.", "The states at the Fermi level are averaged over about 0.1 eV.", "A label such as Zr1 counts that element's sites, in the structure's order.", "Our list of phases has no other structure of this formula, so none was compared."], "structure": {"cell": {"a": 3.599, "b": 7.703, "c": 14.13}, "sites": [["Zr", "2a", 0, 0, 0], ["Zr", "4j", 0.5, 0, 0.3902], ["Ti", "8l", 0, 0.3085, 0.3275], ["As", "4h", 0, 0.2067, 0.5], ["As", "4i", 0, 0, 0.2422]], "relaxed_in": "r²SCAN", "before_relaxation": {"source": "a calculated one from the Alexandria database", "space_group": "Immm", "cell": {"a": 3.602, "b": 7.729, "c": 14.215}, "sites": [["Zr", "2a", 0, 0, 0], ["Zr", "4j", 0.5, 0, 0.3898], ["Ti", "8l", 0, 0.3077, 0.3276], ["As", "4h", 0, 0.2062, 0.5], ["As", "4i", 0, 0, 0.2417]]}}, "values": {"formation_energy_eV_per_atom": -1.008, "energy_above_hull_meV_per_atom": 96, "cohesive_energy_eV_per_atom": 5.31, "band_gap_eV": 0.0, "states_at_fermi_level_per_eV_per_atom": 0.54, "unenhanced_sommerfeld_coefficient_mJ_per_K2_per_mol_of_atoms": 1.27, "density_g_per_cm3": 6.48, "volume_Å3_per_atom": 17.81, "magnetic_order": "none", "dimensions_of_bonding": 3, "is_polar": false, "nearest_neighbours_Å": {"Ti–As": 2.53, "Zr–As": 2.76}, "neighbours": {"Zr1": "6 As (4 at 2.89 and 2 at 3.42 Å), 8 Ti at 3.37 Å and 2 Zr at 3.60 Å [ZrAs₆ octahedron, uneven bonds, angles 77 to 103°]", "Zr2": "6 As (2 at 2.76 and 4 at 2.86 Å), 3 Zr (1 at 3.10 and 2 at 3.60 Å) and 6 Ti (4 at 3.11 and 2 at 3.41 Å) [distorted ZrAs₆ trigonal prism]", "Ti": "4 As (2 at 2.53, 1 at 2.56 and 1 at 2.66 Å), 3 Ti (1 at 2.95 and 2 at 2.97 Å) and 5 Zr (2 at 3.11, 2 at 3.37 and 1 at 3.41 Å) [TiAs₄ tetrahedron, angles 91 to 123°]", "As1": "2 Ti at 2.56 Å (144° apart) and 6 Zr (4 at 2.86 and 2 at 2.89 Å)", "As2": "6 Ti (4 at 2.53 and 2 at 2.66 Å) and 3 Zr (2 at 2.76 and 1 at 3.42 Å)"}, "lowest_mixture_of_other_formulas": [{"formula": "ZrTiAs", "space_group": "I4/mmm", "share_of_atoms": 0.623, "formation_energy_eV_per_atom": -1.1, "structure_is_from": "the Materials Project"}, {"formula": "Ti12As7", "space_group": "P-6", "share_of_atoms": 0.247, "formation_energy_eV_per_atom": -0.997, "structure_is_from": "our own calculations"}, {"formula": "ZrAs", "space_group": "P6_3/mmc", "share_of_atoms": 0.13, "formation_energy_eV_per_atom": -1.332, "structure_is_from": "the Materials Project"}], "energy_above_that_mixture_meV_per_atom": 96}, "notes_on_the_results": {"notes": ["Through its 6 As, Zr1 shares edges with 6 Zr and 8 Ti, and corners with 12 Zr (Zr–As–Zr 139 to 146°) and 4 Ti. Through its 6 As, Zr2 shares faces with 3 Zr, edges with 4 Zr and 6 Ti, and corners with 6 Zr (Zr–As–Zr 139 to 146°) and 8 Ti. Through its 4 As, Ti shares edges with 5 Zr and 3 Ti, and corners with 5 Zr and 10 Ti (Ti–As–Ti 91 to 144°).", "The formation energy is relative to ω-Zr (lower in r²SCAN than its usual form), ω-Ti (lower in r²SCAN than its usual form) and black As (not its usual form).", "No lower state came from starting with parallel or opposed spins. The first, coarse run had moments, which died in the relaxation."]}, "run_times": {"relaxation_and_ground_state": ["The learned potential PET-MAD, first guess at the structure, which DFT may not use (11 atoms): 12 s on 4 vCPUs (AMD EPYC).", "r²SCAN single point, 7 runs (11 atoms): from 15 s (192 k-points, light settings) to 69 s (192 k-points, spin-polarised, light settings) on 4 vCPUs (Intel Xeon), summing to 4.8 min.", "r²SCAN single point, 4 runs: from 8 s (11 atoms, 540 k-points) to 23 s (22 atoms, 96 k-points, spin-polarised, light settings) on 16 vCPUs, summing to 56 s.", "r²SCAN relaxation, 2 runs (11 atoms, 225 k-points, spin-polarised, 7 steps): 46 to 49 s each on 16 vCPUs (Intel Xeon).", "r²SCAN single point with band energies (11 atoms, 225 k-points, bands at 193 k-points): 13 s on 16 vCPUs (AMD EPYC).", "Together these used 64 vCPU-minutes."]}}